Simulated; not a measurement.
{"material": "amorphous Si₈₂La₁₂Al₆ oxynitride with 48% N", "nominal_atomic_percent": {"Al": 2.36, "La": 4.72, "N": 29.1, "O": 31.53, "Si": 32.28}, "how_its_cells_were_made": "The learned potential PET-MAD-S 1.6 cooled 6 melts of about 100 atoms (starting temperature 3700 to 4000 K) at 82 to 88 K/ps, with its pressure corrected to DFT's, to 45% of their starting temperature, and then to 300 K in a few ps. VASP, in r²SCAN+rVV10 without spin, then relaxed each glass's atoms and volume at 0 K. Springs kept the hot anions from pairing. So fast a quench leaves more disorder than a real glass has, and the composition may really crystallise or unmix.", "cells": 6, "density": {"method": "The volume that VASP's r²SCAN+rVV10 gave after the learned potential's quench.", "known_error": "It was 4% from the measured density (root mean square) in 45 oxide glasses and dense films.", "g_per_cm3": 3.36}, "thermal_conductivity": {"method": "Calculated by the harmonic theory of Allen and Feldman, in r²SCAN+rVV10 without spin, by our plane-wave PAW DFT code. That relaxed each cell's atoms again at its volume, to 0.003 eV/Å, and found its force constants by perturbation theory, at 500 eV and Γ. They were interpolated to 4×4×4 wavevectors, with the long-ranged forces of the Born charges. A mode's diffusivity sums its couplings to the others by the heat flux, and we gave that sum's delta function a Gaussian's standard deviation of 1.6 meV, which is four spacings of the lower half of the modes. The modes have Bose–Einstein statistics, and the structure is frozen at every temperature. Anharmonicity, the long free paths of sound waves, any electrons' heat and a film's interfaces are left out.", "known_error": "It usually reads low, and it failed its check on films. For about 55 bulk oxide glasses at room temperature, it gave a median 0.8 of the measured value, and 0.65 to 1.1 for eight in ten. About a quarter of those were measured as diffusivities, which we multiplied by our own heat capacities. For 19 oxide and nitride films the median was 0.8 too, but that range was 0.5 to 1.6, and it predicted the changes between one laboratory's films no better than assuming none. In–Zn and In–Ga–Zn oxides read 0.45 to 0.75, and no oxide of Hf or Zr could be checked. Other temperatures are nearly unchecked, and the cold values can be much lower still, as Si₃N₄'s was at 100 K.", "numerical_tests": "In tests on three to fourteen oxide cells each, other k-points, a higher cutoff or HSE06 moved the value at 300 K by under 2%. Twice the atoms moved Al₂O₃'s by 2%, and SiO₂'s by −1 ± 8%. VASP's force constants, with our own sum, agreed within 3% in two cells.", "at_300_k_w_per_m_k": 0.953, "its_standard_error_over_the_cells": 0.02, "by_cell_at_300_k_w_per_m_k": {"1": 0.894, "2": 1.01, "3": 0.926, "4": 0.915, "5": 0.989, "6": 0.978}, "thermal_diffusivity_at_300_k_mm2_per_s": 0.481, "by_temperature_w_per_m_k": {"100 K": 0.383, "150 K": 0.591, "200 K": 0.748, "250 K": 0.864, "300 K": 0.953, "400 K": 1.07, "500 K": 1.15, "600 K": 1.19}}, "minimum_thermal_conductivity": {"method": "Cahill and Pohl's formula, for comparison, with the speeds of sound from Voigt's averages of VASP's r²SCAN+rVV10 elastic constants. For those a learned potential proposed how the ions follow a strain.", "known_error": "For about 75 oxides and nitrides, the value at 300 K was a median 1.0 times the measured one, and 0.7 to 1.6 for eight in ten. Such cells' Young's moduli average about a fifth under the measured ones, so the speeds are probably a tenth low.", "longitudinal_and_transverse_speeds_km_per_s": [7.21, 4.12], "at_300_k_w_per_m_k": 1.3, "at_high_temperature_w_per_m_k": 1.6}, "thermodynamics": {"method": "Our harmonic sums over the same r²SCAN+rVV10 modes of our DFT code, at constant volume.", "known_error": "They weren't checked against measurements. They leave out anharmonicity, expansion, the glass transition and the configurational entropy.", "heat_capacity_j_per_g_k": {"100 K": 0.189, "150 K": 0.312, "200 K": 0.42, "250 K": 0.512, "300 K": 0.589, "400 K": 0.704, "500 K": 0.78, "600 K": 0.831}, "vibrational_entropy_at_300_k_j_per_k_and_mole_of_atoms": 13.2, "zero_point_energy_mev_per_atom": 101.0}, "vibrations": {"method": "Our sums over the same harmonic r²SCAN+rVV10 modes and Allen–Feldman diffusivities of our DFT code, with the cells pooled. A participation ratio is 1 where all atoms share a mode's energy equally.", "known_error": "They weren't checked against measurements. In four cells of various glasses, VASP's wavenumbers agreed within about 5 cm⁻¹ (root mean square). So small a cell describes the lowest band poorly, and overstates a localised mode's participation ratio.", "columns": ["per cent of the modes", "their mean diffusivity in mm²/s", "per cent of the conductivity at 300 K", "their mean participation ratio at Γ", "per cent of the infrared intensity at Γ, by the Born charges of every cell"], "by_wavenumber_per_cm": {"0 to 100": [4.6, 0.677, 10.7, 0.09, 0.6], "100 to 200": [10.4, 0.61, 21.0, 0.36, 1.6], "200 to 300": [12.2, 0.598, 22.5, 0.46, 1.9], "300 to 400": [13.1, 0.532, 19.4, 0.48, 4.4], "400 to 500": [11.6, 0.43, 12.0, 0.45, 7.5], "500 to 600": [7.7, 0.332, 5.2, 0.38, 6.2], "600 to 700": [7.4, 0.291, 3.5, 0.33, 6.4], "700 to 800": [7.4, 0.204, 2.0, 0.26, 11.1], "800 to 900": [7.3, 0.19, 1.4, 0.21, 19.9], "900 to 1000": [7.3, 0.2, 1.1, 0.18, 17.0], "1000 to 1100": [6.0, 0.225, 0.8, 0.16, 14.1], "1100 to 1200": [3.8, 0.232, 0.4, 0.11, 7.1], "1200 to 1300": [1.0, 0.088, 0.0, 0.04, 1.8], "1300 to 1400": [0.1, 0.029, 0.0, 0.02, 0.3]}}, "dielectric_response": {"method": "Perturbation theory in r²SCAN+rVV10 by our DFT code, on a shifted 2×2×2 mesh, with the ions' part from the harmonic modes at Γ. One soft mode can dominate that part in a cell, so these are medians over every cell.", "known_error": "These weren't themselves checked against measurements. In 356 oxide cells both constants were a median 2% above those of a method in VASP, whose static constant erred by about 25% against measured oxides. That one was 1.6 to 1.8 times too high for five of nine films with much La or Zr, and only 0.4 to 0.6 of the four highest measured constants, those of Nb₂O₅, SrTa₂O₆, LaLuO₃ and a bismuth borate.", "electronic_dielectric_constant": 3.43, "static_dielectric_constant": 8.99, "mean_born_charges_e": {"Al": 2.76, "La": 4.01, "N": -2.32, "O": -1.96, "Si": 3.23}}, "run_times": ["r²SCAN+rVV10 relaxation, perturbation theory with a field and Allen–Feldman sums in our DFT code, 6 runs (99 to 102 atoms): 358 to 540 s each on 16 vCPUs (AMD EPYC)."]}